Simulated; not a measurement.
{"formula": "Sn(SO4)2", "space_group": "C2/m", "property": "electric field gradients and quadrupole couplings", "method": {"name": "r²SCAN+rVV10", "program": "dft", "known_error": "In our tests on 74 crystals, 83 quadrupole couplings of various elements lay typically 10% from the measured ones, and within 25% four times in five, though small ones can be far off."}, "notes": ["The gradients are for atoms at rest. Vzz is the tensor's principal value of largest size. A coupling is the size of eQVzz/h, for the isotope's tabulated quadrupole moment Q (Stone, IAEA, INDC(NDS)-0833, 2021). A site's number counts its element's sites in the structure's order.", "Spin–orbit coupling is left out, which can move the gradients at and beside Sn. In our tests it moved some heavy elements' by next to nothing, and Bi's in Bi₂Se₃ by over half.", "The remaining notes are on the crystal's structure and ground state.", "The gap in r²SCAN+rVV10 is typically 20 to 30% too narrow, by our tests."], "caution": "Some of these results are doubtful; see the notes after them.", "structure": {"cell": {"a": 9.703, "b": 6.337, "c": 4.7, "beta": 100.81}, "sites": [["Sn", "2a", 0, 0, 0], ["S", "4i", 0.1976, 0, 0.6645], ["O", "4i", 0.1663, 0, 0.339], ["O", "4i", 0.3451, 0, 0.7613], ["O", "8j", 0.1202, 0.185, 0.7722]], "relaxed_in": "r²SCAN+rVV10", "starting_structure": "a calculated one from the Alexandria database"}, "values": {"sites": {"Sn": {"Vzz_1e21_V_per_m2": -11.2, "asymmetry": 0.86}, "S": {"Vzz_1e21_V_per_m2": -5.32, "asymmetry": 0.04, "isotope": "33S", "quadrupole_coupling_size_MHz": 8.92, "highest_NQR_line_MHz": 4.46}, "O1": {"Vzz_1e21_V_per_m2": 15.9, "asymmetry": 0.13, "Vzz_axis": "towards a neighbouring S", "isotope": "17O", "quadrupole_coupling_size_MHz": 9.81, "highest_NQR_line_MHz": 2.93}, "O2": {"Vzz_1e21_V_per_m2": 12.2, "asymmetry": 0.2, "Vzz_axis": "towards a neighbouring S", "isotope": "17O", "quadrupole_coupling_size_MHz": 7.54, "highest_NQR_line_MHz": 2.24}, "O3": {"Vzz_1e21_V_per_m2": 14.2, "asymmetry": 0.54, "Vzz_axis": "at 18° to its shortest bond (to S)", "isotope": "17O", "quadrupole_coupling_size_MHz": 8.79, "highest_NQR_line_MHz": 2.51}}}, "ground_state": {"method": "r²SCAN+rVV10", "program": "dft", "energy_above_hull_meV_per_atom": 106, "magnetic_order": "none"}, "notes_on_the_results": {"notes": ["By Löwdin's projections, O1's p orbital along the axis of Vzz holds 1.41 electrons, and the two across it 1.80 each on average; O2's p orbital along the axis of Vzz holds 1.44 electrons, and the two across it 1.72 each on average; O3's p orbital along the axis of Vzz holds 1.40 electrons, and the two across it 1.76 each on average. These counts move charge from anions to cations, so they compare only between sites with like neighbours, and to about 0.03 electron. In our tests such counts followed large changes of a gradient, but not always those of about 10%.", "Where the asymmetry is near 1, Vzz's sign and axis say little.", "The remaining notes are on the crystal's structure and ground state.", "The crystal lies 106 meV per atom above another structure of this formula, one from the Materials Project in space group Pbca."]}, "run_times": {"this_property": ["r²SCAN+rVV10 single point with electric field gradients (11 atoms, 288 k-points): 7 s on 16 vCPUs (Intel Xeon).", "r²SCAN+rVV10 single point (11 atoms, 288 k-points): 9 s on 16 vCPUs (Intel Xeon).", "Together these used 4.3 vCPU-minutes."]}}